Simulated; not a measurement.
{"property": "adsorption energy", "adsorbate": "SiH3(NiPr2)", "adsorbate_name": "(diisopropylamino)silane", "adsorbate_formula": "C6H17NSi", "surface": "bare bixbyite In₂O₃(111)", "series": ["Adsorption of the monoaminosilanes on bare bixbyite In₂O₃(111), changing the amino group", "Adsorption of SiH3(NiPr2) on bare oxides, changing the oxide", "Adsorption of SiH3(NiPr2) on bixbyite In₂O₃(111), changing how the surface is ended"], "definition": "The energy of the slab with one adsorbate, less those of the relaxed clean slab and the free adsorbate, so that a negative one means binding. It has no zero-point, thermal or spin–orbit term.", "method": "Plane-wave PAW DFT, with a dipole correction and Gaussian smearing of 0.01 eV, extrapolated to none. r²SCAN+rVV10 relaxed the slabs at a cutoff of 570 eV with the Γ point. rev-vdW-DF2, RPBE-D3, HSE06-D3 and ωB97M-V are self-consistent single points on those structures, at 510 eV (570 for ωB97M-V). D3 is the dftd3 library's, with zero damping for RPBE and Becke–Johnson damping for HSE06. The free adsorbate is in a box, at Γ, relaxed from a conformer that the learned potential OrbMol chose. The DFT code's cutoffs are the middle of a smooth edge, and its single points have its search for lower electronic states. The slab's runs have no spin, and that with the adsorbate was tested for a magnetic state.", "slab": "The slab was cut from the bulk crystal, with 3 trilayers, of which the lowest is held. Its back is bare and relaxed. Its cell has 72 O and 48 In, and one adsorbate on one side, which is 0.56 per nm².", "search": "The learned potential PET-MAD with D3 and another learned potential proposed poses from 240 starts and 48 further moves. DFT took a few steps in 10 trials, and went on to relax 5. The search was for the whole molecule, and didn't look for its reactions, whose products may lie much lower. Starts were put in contact, so a barrier may lie between the gas and a structure here.", "known_errors": "Against 25 measured energies of small molecules on bare MgO, TiO₂ and ZnO, r²SCAN+rVV10 passed our check. It missed them by 0.12 eV on average (20% of their mean), always binding too strongly, and changes between like cases by 0.08 eV (23%). The other methods' errors in the energies were 9% in rev-vdW-DF2, 17% in RPBE-D3, 24% in HSE06-D3 and 19% in ωB97M-V. None of those adsorbates had Si, so this case counts as unchecked. In 76 adsorptions of molecules on silicon and, less often, its oxide and nitride, mostly weak ones, the mean differences from our values corrected to CCSD(T) were 8% (0.05 eV) for r²SCAN+rVV10, 10% for rev-vdW-DF2, 12% for ωB97M-V, 15% for RPBE-D3 and 17% for HSE06-D3. In 70 random cases, two searches that were at least as thorough as this one differed by over 0.05 eV in five (by up to 1.2 eV, or about 50%), and in a sixth only one of them found a minimum with the molecule whole. So a lower structure is missed in a few per cent or more. In 25 cases, 1.3 to 2 times the area moved the energy by 0.02 eV on average (1%), and 0.19 at most. In 27 cases on nine crystalline faces, a slab half as thick again moved it by 0.01 eV on average (1%) and 0.08 at most, but on rutile TiO₂(110) the thickness moved it by up to 0.3 eV (12%).", "doubts": ["Some of these results are doubtful; see the notes after them."], "adsorption_energy_eV": {"r²SCAN+rVV10": -1.28, "rev-vdW-DF2": -0.84, "RPBE-D3": -0.69, "HSE06-D3": -1.38, "ωB97M-V": -1.23}, "agreement": "The 5 functionals agree on the sign. They span 0.69 eV, or 54% of r²SCAN+rVV10's value.", "lower_product_from_another_start": {"about": "So in r²SCAN+rVV10 the whole adsorbate is at best metastable. The barrier to this wasn't calculated and may be high, and other products may lie lower.", "mesh": "This state may have a partly filled band, so it and the clean slab also had single points with a Γ-centred 3×3 mesh. Those raise its energy in r²SCAN+rVV10 by 0.88 eV (22% of the first value), and give the values here. A rise from filling a band belongs to this coverage, and would be smaller for a more dilute adsorbate.", "binding": "Its Si is bonded to 1 O of the surface. It has rearranged. Within the adsorbate 1 Si–H bond opened and 1 N–H bond formed. Within the slab 1 In–O bond opened.", "energy_from_the_same_zero_eV": {"r²SCAN+rVV10": -3.13, "rev-vdW-DF2": -3.39, "RPBE-D3": -3.08, "HSE06-D3": null, "ωB97M-V": null}, "why_null": {"HSE06-D3": "It was run only on the first mesh, which is too coarse for this state.", "ωB97M-V": "This state may have a partly filled band, which a hybrid with full exchange at long range doesn't suit."}, "the_same_on_the_first_mesh_which_is_too_coarse_eV": {"r²SCAN+rVV10": -4.01, "rev-vdW-DF2": -4.28, "RPBE-D3": -3.95, "HSE06-D3": -3.9, "ωB97M-V": null}}, "log10_of_the_desorption_rate_per_s": {"about": "Only an estimate, which takes the binding energy for the barrier. Its prefactor of 1e16 per second is assumed, and could be off by two or three powers of ten. Each 0.1 eV of error in the energy is about another, and r²SCAN+rVV10 mostly binds too strongly, so the true rate is probably higher, and may lie outside the range. A reaction may come first.", "150 °C": {"r²SCAN+rVV10": 1, "range_over_the_functionals": [0, 8]}, "300 °C": {"r²SCAN+rVV10": 5, "range_over_the_functionals": [4, 10]}}, "in_r²SCAN+rVV10": {"geometry": {"about": "A bond here is a distance within 0.4 Å of the sum of two covalent radii, or 0.3 Å with H.", "binding": "Its Si is bonded to 1 O of the surface; 1 of its H is bonded to 1 In of the surface.", "bonds_to_the_surface": {"adsorbate Si (which had bonds to 3 H and 1 N) to surface O (which had bonds to 3 In)": {"ang": [1.72], "bond_index_ICOBI": [0.64]}, "adsorbate H (which had bonds to 1 Si) to surface In (which had bonds to 5 O)": {"ang": [1.88], "bond_index_ICOBI": [0.38]}}, "height_of_its_lowest_Si_over_the_outermost_O_ang": 1.36, "its_most_changed_bonds_free_and_adsorbed_ang": {"Si–H": [[1.485, 1.743], [1.484, 1.507], [1.495, 1.494]], "Si–N": [[1.715, 1.805]], "C–N": [[1.471, 1.515], [1.469, 1.494]]}, "largest_move_in_the_slab_but_for_H_ang": {"In": 0.24}, "shortest_distance_to_its_periodic_images_ang": 8.66}, "parts_of_the_energy_eV": {"straining_the_slab": 0.76, "straining_the_adsorbate": 2.47, "joining_the_two_in_those_shapes": -4.51}, "rVV10's_term_within_the_whole_eV": -0.65, "bader_charges_e": {"net_on_the_adsorbate's_atoms": 0.34, "at_its_closest_bonds_before_and_after": {"adsorbate Si (which had bonds to 3 H and 1 N)": [2.9, 2.98], "surface O (which had bonds to 3 In)": [-1.26, -1.49], "adsorbate H (which had bonds to 1 Si)": [-0.7, -0.56], "surface In (which had bonds to 5 O)": [1.91, 1.85]}}, "dipole_of_the_free_adsorbate_debye": 1.41, "shift_of_the_vacuum_level_on_adsorption_eV": -0.32, "other_relaxed_structures_on_the_first_mesh": [{"binding": "Its Si is bonded to 1 O of the surface; its N is bonded to 1 In of the surface.", "closest_bonds": ["adsorbate Si (which had bonds to 3 H and 1 N) to surface O (which had bonds to 3 In), 1.81 Å", "adsorbate N (which had bonds to 2 C and 1 Si) to surface In (which had bonds to 5 O), 2.44 Å"], "energy_from_the_same_zero_eV": -1.16}, {"binding": "Its Si is bonded to 1 O of the surface.", "closest_bonds": ["adsorbate Si (which had bonds to 3 H and 1 N) to surface O (which had bonds to 3 In), 1.79 Å"], "energy_from_the_same_zero_eV": -1.13}, {"binding": "No atom of it is within bonding distance of the surface, and it has no ordinary hydrogen bond.", "energy_from_the_same_zero_eV": -1.1}], "structure": {"about": "In Å, from the slab's nearest atom, with z along the outward normal.", "cell_ang": [[14.324, 0.0, 0.0], [-7.162, 12.405, 0.0], [0.0, 0.0, 29.0]], "adsorbate": ["Si 0.20 -0.24 1.69", "H 0.29 0.88 2.67", "H -1.25 -0.60 1.90", "H 1.83 0.27 1.37", "C 2.72 -3.57 1.89", "C 2.33 -2.10 2.10", "C 2.98 -1.55 3.37", "N 0.86 -1.89 2.01", "C 0.16 -2.65 3.12", "C -0.30 -1.76 4.28", "C -0.98 -3.53 2.64", "H 2.52 -4.19 2.76", "H 2.14 -3.98 1.05", "H 3.79 -3.65 1.68", "H 2.76 -1.51 1.29", "H 2.65 -2.09 4.26", "H 2.74 -0.49 3.49", "H 4.06 -1.65 3.30", "H 0.92 -3.32 3.53", "H -1.17 -1.17 4.01", "H 0.49 -1.09 4.61", "H -0.57 -2.40 5.13", "H -0.62 -4.24 1.89", "H -1.38 -4.09 3.49", "H -1.78 -2.95 2.19"], "nearest_atoms_of_the_slab": ["O 0.00 0.00 0.00", "In 2.25 0.72 -0.41", "O 5.72 -3.16 0.33", "O -1.59 -3.01 -0.26", "O 4.20 0.03 -0.08", "In 4.26 -2.01 -0.68", "O 2.19 -1.47 -1.18", "O 0.67 -4.42 -1.00", "In 2.42 -5.52 -1.00", "In 0.31 -2.27 -0.61", "O -3.23 -0.37 -0.04", "O 2.16 2.84 -0.12", "In -1.80 1.04 -0.55", "O 3.81 -3.92 -1.53", "In -1.48 -4.95 -1.02", "O 4.15 -6.37 -0.17", "In 5.68 -5.01 -0.77", "In -3.53 -2.37 -0.80", "O -5.13 -3.27 0.32"]}}, "orbital_levels_from_the_vacuum_eV": {"about": "A thin slab's edges differ from a thick crystal's, and may be those of either face. An empty level within 1.2 eV of the vacuum is left out.", "r²SCAN+rVV10": {"clean_slab_over_the_whole_zone": {"highest_filled": -6.5, "lowest_empty": -5.09}, "free_adsorbate": {"highest_filled": -5.15}, "with_the_adsorbate_on_the_mesh": {"highest_filled": -6.05, "lowest_empty": -4.67, "shares_of_those_on_the_adsorbate": [0.54, 0.04]}}, "HSE06": {"clean_slab_over_the_whole_zone": {"highest_filled": -7.18, "lowest_empty": -4.79}, "free_adsorbate": {"highest_filled": -5.83}, "with_the_adsorbate_on_the_mesh": {"highest_filled": -6.54, "lowest_empty": -4.46, "shares_of_those_on_the_adsorbate": [0.64, 0.03]}}}, "notes_on_the_results": {"doubts": ["In the product from another start the highest filled level lies on the slab, and in HSE06 is 1.9 eV above that of the clean one, when both are counted from the vacuum on the slab's far side. That is close to the clean one's gap on the relaxations' mesh (2.4 eV), given that a transfer of charge also shifts the bands. So electrons have probably gone into the slab's conduction band. That energy may then depend more than usual on the coverage and the functional, and a self-trapped state, which could be lower, wasn't searched for."]}, "runs_below": "They are those on the slab with its adsorbate, and any that ran out of memory. The references' had like inputs, and are left out with their warnings. The first steps were stopped after six on purpose, which the DFT code can call a failure.", "run_times": ["relaxations with a learned potential, and not DFT (145 atoms): 51 s on one shared H100.", "search for poses with the learned potential PET-MAD-S 1.6.0 and D3 (145 atoms): 1,882 s on 16 vCPUs (AMD EPYC).", "r²SCAN+rVV10 first steps from several poses in the DFT code, 3 runs (145 atoms): 498 to 1,202 s each on 8 vCPUs (AMD EPYC, Intel Xeon).", "r²SCAN+rVV10 relaxation, 5 runs (145 atoms): 250 to 1,021 s each on 8 vCPUs (AMD EPYC, Intel Xeon).", "r²SCAN+rVV10 single point, 6 runs (145 atoms): 141 to 308 s each on 16 vCPUs (AMD EPYC, Intel Xeon).", "rev-vdW-DF2 and RPBE single points, 2 runs (145 atoms): 67 to 115 s each on 8 vCPUs (AMD EPYC, Intel Xeon).", "HSE06 single point, 2 runs (145 atoms): 763 to 1,643 s each on 8 vCPUs (AMD EPYC, Intel Xeon).", "run in the DFT code that needed more memory, 2 runs: 341 to 549 s each on 8 vCPUs (AMD EPYC, Intel Xeon).", "ωB97M-V single point, 2 runs (145 atoms): 885 to 2,342 s each on 16 vCPUs (AMD EPYC, Intel Xeon).", "rev-vdW-DF2 single point (145 atoms): 205 s on 16 vCPUs (Intel Xeon).", "RPBE single point (145 atoms): 97 s on 16 vCPUs (Intel Xeon)."]}